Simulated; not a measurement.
{"formula": "SrLaGaS4", "space_group": "P2_1/m", "property": "lattice thermal conductivity", "of": {"temperature_K": 300}, "method": {"name": "harmonic phonons by finite displacements in r²SCAN+rVV10", "program": "Our DFT code for the forces and phonopy 4.13 for the interpolation, with our own scripts for the force constants and sums", "known_error": "In our tests of r²SCAN, 11 of 136 crystals with a measured structure had an imaginary mode, and in 7 crystals whose lowest mode was at 20i to 73i cm⁻¹, VASP's lay within 9 cm⁻¹ of it."}, "notes": ["The remaining notes are on the crystal's structure and ground state.", "The gap in r²SCAN+rVV10 is typically 20 to 30% too narrow, by our tests."], "caution": "Some of these results are doubtful; see the notes after them.", "values": {"conductivity_W_per_m_K": null}, "structure": {"cell": {"a": 6.627, "b": 6.608, "c": 8.152, "beta": 107.62}, "sites": [["Sr", "2e", 0.241, 0.25, 0.4357], ["La", "2e", 0.273, 0.25, 0.9439], ["Ga", "2e", 0.7305, 0.25, 0.8065], ["S", "2e", 0.9218, 0.25, 0.0881], ["S", "2e", 0.9278, 0.25, 0.6268], ["S", "4f", 0.5031, 0.008, 0.2466]], "relaxed_in": "r²SCAN+rVV10", "starting_structure": "a calculated one from the Alexandria database"}, "ground_state": {"method": "r²SCAN+rVV10", "program": "our DFT code", "energy_above_hull_meV_per_atom": 44, "magnetic_order": "none"}, "notes_on_the_results": {"notes": ["No conductivity was calculated, since the Boltzmann equation needs every phonon to be real.", "There are imaginary modes at 4 of the 8 wavevectors that were calculated. The lowest calculated mode is 58i cm⁻¹ at Γ. It has 78% of its kinetic energy on S and 14% on La, and moves the atoms mostly along b. S moves furthest. So the crystal would distort at 0 K, unless zero-point motion prevents it. Heat can make such a structure stable, which harmonic phonons can't show."]}, "run_times": {"this_property": ["Our DFT code, r²SCAN+rVV10 single point, 110 runs: from 9 s (14 atoms, 96 k-points) to 37 s (28 atoms, 48 k-points) on 16 vCPUs (AMD EPYC), summing to 49 min.", "Our DFT code, r²SCAN DFPT permittivity and Born charges with their ground state (14 atoms, 48 k-points, further k-points of its own for the field's response): 40 s on 16 vCPUs (AMD EPYC).", "phonopy, phonon spectrum and thermal properties from given force constants (14 atoms): 4 s on 4 vCPUs (Intel Xeon).", "phonopy, phonon density of states from given force constants (14 atoms): 2 s on 4 vCPUs (Intel Xeon).", "Together these used 13 vCPU-hours."]}}